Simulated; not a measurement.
{"formula": "V6SnP", "space_group": "Pm-3", "property": "electric field gradients and quadrupole couplings", "method": {"name": "r²SCAN", "program": "dft", "known_error": "In our tests on 74 crystals, 83 quadrupole couplings of various elements lay typically 10% from the measured ones, and within 25% four times in five, though small ones can be far off."}, "notes": ["The gradients are for atoms at rest. Vzz is the tensor's principal value of largest size. A coupling is the size of eQVzz/h, for the isotope's tabulated quadrupole moment Q (Stone, IAEA, INDC(NDS)-0833, 2021).", "Spin–orbit coupling is left out, which can move the gradients at and beside Sn. In our tests it moved some heavy elements' by next to nothing, and Bi's in Bi₂Se₃ by over half."], "caution": "Some of these results are doubtful; see the notes after them.", "values": {"sites": {"V": {"Vzz_1e21_V_per_m2": -0.83, "asymmetry": 0.92, "Vzz_axis": "along ⟨100⟩", "isotope": "51V", "quadrupole_coupling_size_MHz": 1.04, "highest_NQR_line_MHz": 0.203}, "Sn": {"Vzz_1e21_V_per_m2": 0.0}, "P": {"Vzz_1e21_V_per_m2": 0.0}}}, "structure": {"cell": {"a": 4.777}, "sites": [["V", "6f", 0.2652, 0, 0.5], ["Sn", "1a", 0, 0, 0], ["P", "1b", 0.5, 0.5, 0.5]], "relaxed_in": "r²SCAN", "starting_structure": "a guess, made by putting other elements into a known structure and scaling its cell"}, "ground_state": {"method": "r²SCAN", "program": "dft", "energy_above_hull_meV_per_atom": 82, "magnetic_order": "none"}, "notes_on_the_results": {"notes": ["By Löwdin's projections, V's d orbitals hold 4.09 electrons, and dxy + dx²−y² − (dxz + dyz)/2 − dz² is +0.03, with z along the axis of Vzz. These counts move charge from anions to cations, so they compare only between sites with like neighbours, and to about 0.03 electron. A positive imbalance makes Vzz more positive, but uneven p orbitals, which aren't counted, often outweigh it.", "Where the asymmetry is near 1, Vzz's sign and axis say little."]}, "run_times": {"this_property": ["r²SCAN single point with electric field gradients (8 atoms, 3,456 k-points): 9 s on 16 vCPUs (AMD EPYC).", "r²SCAN single point with electric field gradients (8 atoms, 13×13×13 k-mesh): 14 s on 4 vCPUs (AMD EPYC).", "r²SCAN single point (8 atoms, 864 k-points): 11 s on 4 vCPUs (AMD EPYC).", "Together these used 4.1 vCPU-minutes."]}}